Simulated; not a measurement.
{"formula": "Li4Fe3Sb(PO4)4", "space_group": "P1", "property": "orbital make-up of the electronic states", "method": {"name": "r²SCAN+U (U = 2.5 eV on Fe), with Löwdin's projections of the states", "program": "our DFT code", "known_error": "In our tests on eleven compounds of Cr to Ni, VASP's U, which acts on other orbitals than our DFT code's, gave the d states 1 to 9 points more of the valence edge, in one made the lowest empty state another band's, and moved the d states' centre up by up to 0.4 eV and the anion's p down by up to 0.6 in the five where those were compared, while another choice of orbitals often changes a share by 10 to 60% of itself."}, "notes": ["Our DFT code projects the states on free atoms' orbitals, made orthogonal by Löwdin's method, and our own script averages over energy, so counts and shares are approximate.", "A shell's centre is the mean energy of the middle 80% of its filled states, over all its element's atoms, and its marks are the means around their 10% and 90% points. Its count includes its share of the bonds, so a formally empty shell has one too.", "What a shell has below the lowest energy that is counted, as in the 2s bands of N, O and F, is left out, so its count can be short.", "Energies are from the valence-band top, and states are counted down to −12 eV, or −17 for Sb 5s. A shell may have gaps between its marks, so its centre is a mean and needn't be a level. Weight in a distant band can pull a mark far out, and the centre too.", "The U lowers the filled states of the shell that it acts on and raises the empty ones, so these figures depend on its size.", "The shares of the highest filled and the lowest empty state are means over any states that are degenerate with them. Those within 0.3 eV can differ, since a flatter band nearby can outweigh that state.", "The rest of the states lies in shells that aren't named, such as most elements' outer s, or in no orbital, as between the atoms. Most metals' empty p shells aren't projected on, so their neighbours' counts and shares take in part of that weight.", "These states are calculated without spin–orbit coupling, which would split Sb 5p.", "The remaining notes are on the crystal's structure and ground state.", "In our tests on oxides, the gap in r²SCAN with a U missed measured ones by 0.5 eV on average, and was about as often too wide as too narrow.", "r²SCAN+U can choose the wrong magnetic order, or give one to a crystal that really has none.", "With a U, an order of the d orbitals can distort a crystal far more than it really does."], "caution": "The crystal's structure or ground state is in some doubt; see the notes after the results.", "values": {"filled_shells": {"Fe 3d": {"electrons_per_atom": 6.2, "centre_eV": -3.49, "lower_mark_eV": -6.3, "upper_mark_eV": -0.6}, "Sb 5s": {"electrons_per_atom": 1.8, "centre_eV": -7.57, "lower_mark_eV": -10.7, "upper_mark_eV": -2.1}, "Sb 5p": {"electrons_per_atom": 1.9, "centre_eV": -3.53, "lower_mark_eV": -7.9, "upper_mark_eV": -0.1}, "P 3p": {"electrons_per_atom": 1.1, "centre_eV": -6.96, "lower_mark_eV": -7.9, "upper_mark_eV": -4.5}, "O 2p": {"electrons_per_atom": 5.1, "centre_eV": -4.71, "lower_mark_eV": -8.0, "upper_mark_eV": -2.3}}, "shares_within_0.3_eV_of_the_valence_band_top_percent": {"Fe 3d": 64, "Sb 5p": 21, "O 2p": 11, "Sb 5s": 1, "the rest": 3}, "shares_within_0.3_eV_of_the_conduction_band_bottom_percent": {"Sb 5p": 73, "O 2p": 13, "Fe 3d": 3, "P 3p": 1, "Sb 5s": 1, "the rest": 9}, "shares_of_the_highest_filled_state_percent": {"Sb 5p": 60, "O 2p": 23, "Fe 3d": 9, "Sb 5s": 2, "P 3p": 1, "the rest": 5}, "shares_of_the_lowest_empty_state_percent": {"Sb 5p": 71, "O 2p": 13, "Fe 3d": 3, "Sb 5s": 1, "P 3p": 1, "the rest": 10}, "other_spins_edge_below_the_valence_band_top_eV": 0.2, "other_spins_edge_above_the_conduction_band_bottom_eV": 1.15, "top_and_bottom_have_opposite_spins": true}, "structure": {"cell": {"a": 4.755, "b": 6.023, "c": 11.131, "alpha": 98, "beta": 97.66, "gamma": 90.25}, "sites": [["Li", "1a", 0, 0, 0], ["Li", "1a", 0.0061, 0.5237, 0.021], ["Li", "1a", 0.6527, 0.6378, 0.4876], ["Li", "1a", 0.6708, 0.1182, 0.4692], ["Fe", "1a", 0.1172, 0.3277, 0.2752], ["Fe", "1a", 0.2044, 0.9336, 0.681], ["Fe", "1a", 0.5942, 0.8121, 0.2131], ["Sb", "1a", 0.5817, 0.3042, 0.7744], ["P", "1a", 0.068, 0.4095, 0.5722], ["P", "1a", 0.206, 0.858, 0.391], ["P", "1a", 0.4059, 0.7397, 0.9257], ["P", "1a", 0.6181, 0.2836, 0.1014], ["O", "1a", 0.2537, 0.9195, 0.8561], ["O", "1a", 0.2907, 0.5036, 0.8555], ["O", "1a", 0.2948, 0.7673, 0.051], ["O", "1a", 0.2985, 0.2848, 0.1008], ["O", "1a", 0.3179, 0.6377, 0.3254], ["O", "1a", 0.3213, 0.0451, 0.3261], ["O", "1a", 0.3721, 0.8913, 0.5222], ["O", "1a", 0.3968, 0.4089, 0.5875], ["O", "1a", 0.7165, 0.2487, 0.973], ["O", "1a", 0.7255, 0.7468, 0.9375], ["O", "1a", 0.7665, 0.0994, 0.1705], ["O", "1a", 0.7696, 0.5056, 0.1682], ["O", "1a", 0.8855, 0.8586, 0.389], ["O", "1a", 0.9256, 0.3717, 0.4374], ["O", "1a", 0.9607, 0.6341, 0.6295], ["O", "1a", 0.9623, 0.2042, 0.6269]], "relaxed_in": "r²SCAN+U (U = 2.5 eV on Fe)", "starting_structure": "a calculated one from the Alexandria database"}, "ground_state": {"method": "r²SCAN+U", "program": "our DFT code", "energy_above_hull_meV_per_atom": 73, "magnetic_order": "ferrimagnetic"}, "notes_on_the_results": {"notes": ["The remaining notes are on the crystal's structure and ground state.", "The crystal's relaxation began in space group Pm with 28 atoms in the primitive cell, and didn't keep that symmetry.", "The electrons with a U may settle in several states, and this is the lowest that a search found in this cell."]}, "run_times": {"this_property": ["Our DFT code, r²SCAN+U single point with density of states (56 atoms, 48 k-points, 320-point k-mesh for the density of states, spin-polarised): 29 min on 16 vCPUs (Intel Xeon)."]}}